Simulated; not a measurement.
{"formula": "C7H15NO3", "space_group": "P2_1", "property": "band gap under pressure", "method": {"name": "r²SCAN+rVV10, from cells of slightly less and more volume with the shape and atoms relaxed, at 0 K", "program": "dft", "known_error": "In our tests of r²SCAN on nine mostly stiff crystals without moments, the gap's dE/d ln V was on average 1.0 eV from the measured one and its dE/dP 7 meV per GPa, though a soft crystal's error per GPa can be many times that."}, "notes": ["Its molecules, chains or layers are only weakly bound to one another, so the modulus, and any slope per GPa, is rough.", "The remaining notes are on the crystal's structure and ground state.", "In a crystal of molecules, the gap in r²SCAN+rVV10 was typically 35 to 45% narrower than by G₀W₀ in our tests."], "caution": "Some of these results are doubtful; see the notes after them.", "values": {"gap_slope_with_pressure_meV_per_GPa": 8.6, "gap_slope_with_log_volume_eV": -0.13, "least_direct_gap_slope_with_log_volume_eV": -0.28, "hydrostatic_bulk_modulus_GPa": 15.1}, "structure": {"cell": {"a": 7.494, "b": 5.676, "c": 9.286, "beta": 98.31}, "sites": [["C", "2a", 0.0828, 0.0021, 0.1335], ["C", "2a", 0.1783, 0.0259, 0.7133], ["C", "2a", 0.209, 0, 0.4454], ["C", "2a", 0.2724, 0.9055, 0.5983], ["C", "2a", 0.3047, 0.8519, 0.3431], ["C", "2a", 0.303, 0.7056, 0.0964], ["C", "2a", 0.4014, 0.1056, 0.1543], ["H", "2a", 0.0118, 0.3672, 0.8414], ["H", "2a", 0.0603, 0.1679, 0.1869], ["H", "2a", 0.073, 0.0293, 0.0164], ["H", "2a", 0.0627, -0.0258, 0.4194], ["H", "2a", 0.1423, 0.3304, 0.3968], ["H", "2a", 0.2033, 0.5743, 0.1154], ["H", "2a", 0.2452, 0.7157, 0.6004], ["H", "2a", 0.2586, 0.6712, 0.3494], ["H", "2a", 0.2867, 0.7577, -0.0177], ["H", "2a", 0.3876, 0.2505, 0.2281], ["H", "2a", 0.3682, 0.1578, 0.0408], ["H", "2a", 0.4178, 0.9327, 0.6223], ["H", "2a", 0.4508, 0.8588, 0.3747], ["H", "2a", 0.4402, 0.6448, 0.1328], ["H", "2a", 0.4637, 0.5298, 0.8237], ["O", "2a", -0.0095, 0.4941, 0.2945], ["O", "2a", 0.2707, 0.1461, 0.8096], ["O", "2a", 0.2516, 0.2431, 0.4404], ["N", "2a", 0.2708, 0.9188, 0.1833]], "relaxed_in": "r²SCAN+rVV10", "starting_structure": "a measured one from the Crystallography Open Database"}, "ground_state": {"method": "r²SCAN+rVV10", "program": "dft", "energy_above_hull_meV_per_atom": 139, "band_gap_eV": 5.51, "magnetic_order": "none"}, "notes_on_the_results": {"notes": ["With 2% less and more volume (steps of 0.02 in ln V), and the shape and atoms relaxed, the pressure changes by +0.34 and −0.26 GPa, which is a bulk modulus of 15.1 GPa. Each 1% of volume changes a by 0.05%, b by 0.57% and c by 0.34%, and the angles too.", "The r²SCAN+rVV10 gap changes by 0 meV when squeezed and by −5 meV when stretched, so dE/d ln V is −0.13 eV and dE/dP is 8.6 meV per GPa. The two sides differ, so that slope is rough.", "The least direct gap changes by +5 meV when squeezed and by −6 meV when stretched, so its dE/d ln V is −0.28 eV and its dE/dP is 18.6 meV per GPa.", "A slope of under 1 eV in the volume is within the method's error, so even its sign is unsure.", "The remaining notes are on the crystal's structure and ground state.", "Its volume ends 7% smaller and its cell's b ends 7% shorter than in the measured structure from which it began. The calculation leaves out thermal and zero-point expansion."]}, "run_times": {"this_property": ["r²SCAN+rVV10 relaxation in a fixed cell, 9 runs (52 atoms, 100 k-points): from 33 s (1 step) to 1.7 min (8 steps) on 16 vCPUs, summing to 9.0 min.", "r²SCAN+rVV10 single point with band energies, 3 runs (52 atoms, 24 k-points): from 12 s (bands at 36 k-points) to 39 s (bands at 57 k-points) on 16 vCPUs, summing to 85 s.", "Together these used 2.8 vCPU-hours."]}}